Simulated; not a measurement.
{"property": "core-level binding energies and their shifts (XPS)", "surface": "hydroxylated monoclinic ZrO₂(-111), with 4.5 bridging OH per nm²", "species": "CO (carbon monoxide), adsorbed whole. Its C is bonded to 1 Zr of the surface.", "structure_from": "r²SCAN+rVV10 in our DFT code relaxed it, after a search with a learned potential. It's the lowest structure found in which the adsorbate stays whole, and its reactions, which may lead lower, weren't searched for. In that functional it lies at -0.51 eV from the clean slab and the free adsorbate.", "series": ["Core levels after adsorption of light diatomic gases on hydroxylated monoclinic ZrO₂(-111), with 4.5 bridging OH per nm², changing the molecule", "Core levels after adsorption of CO on hydroxylated crystalline oxides, changing the oxide", "Core levels after adsorption of CO on monoclinic ZrO₂(-111), changing how the surface is ended"], "slab": "The slab was cut from the bulk crystal, with 3 trilayers, of which the lowest is held. Water was split on it, at places that were sought with the learned potential PET-MAD and ranked in r²SCAN+rVV10. Its back has the same ending, which is held too. Here its cell has 12 H, 79 O, 36 Zr and C in all, on 1.33 nm², which makes 0.75 of the added species per nm². Every OH bridges two Zr, whereas half of those on the like face of HfO₂ are terminal, so the two differ in their sites as well as their cation.", "definition": "A binding energy is the energy that takes one electron out of that atom's core shell, with the other electrons relaxed and the nuclei held, as in the main line of an X-ray photoelectron spectrum (XPS). It counts from the clean face's vacuum level, with the substrate's own lines held where they are on the clean face, as spectra are aligned in practice. A measured spectrum counts from the sample's Fermi level, and so lies several eV lower, so it's the distances between the lines here, the substrate's included, that compare with one. A shift is this line less the other, so that a positive one is a higher binding energy. Its initial-state part is the change in the depth of the shell's Kohn–Sham level without a hole, and its final-state part is the rest, which is negative where the hole is better screened. Satellites, multiplets and vibrations are left out.", "method": "Plane-wave PAW DFT in VASP 6.6.1, in r²SCAN, HSE06 and PBEsol, all on that one structure, with a cutoff of 450 eV, real-space projectors, Gaussian smearing of 0.05 eV, the Γ point, and the Coulomb kernel cut off across the vacuum. The PAW files are H, O, Zr_sv and C. Each energy is the difference of two self-consistent total energies, with and without the hole (ΔSCF). The hole is spherical and has no spin, and the rest of the core is frozen. The runs have no spin. The electron leaves the slab. Our own classical correction turns the thin slab, with a hole in every cell, into a thick solid with one hole. It treats the hole as a charge in a layered dielectric (after Komsa and Pasquarello, Phys. Rev. Lett. 110, 095505, 2013), whose permittivity is the slab's own answer to a field in r²SCAN. With a hole the bands' fillings are held, with few or no empty bands, so VASP's warnings of too few bands and of their order are expected. The energy is minimised until a step gains under 3 meV, or for at most 16 steps (twice, if those still gain over 30), in PBEsol from the ground state's orbitals, and then in each other functional from the last one's. That aims at the state which grows out of the ground state, though where the hole pulls an empty level down, electrons can drift into it. Charges are Bader's, from critic2, and count the hole's own. They're only a rough guide to a shift, since a hole makes its atom's basin swell, and the border between two atoms of one element moves easily. So a species' gain of Bader electrons overstates what the hole draws from the slab, most of all where its atom is bonded to the surface. A bond here is a distance within about 0.4 Å of the sum of two covalent radii.", "scale": "The calculation gives only differences, so each functional is made to match one measured line of each element, which no shift depends on: C 1s at 290.84 eV in CH4 gas (as given by Wang and Chong, 2025); O 1s at 539.9 eV in H2O gas (as given by Ozaki et al., 2016); Zr 3d5/2 at 178.8 eV from the Fermi level in zirconium (as given by the X-Ray Data Booklet), with HSE06 made to match r²SCAN on ZrCl4 gas instead. ", "known_errors": "Our lab check was on OH, water and small molecules on oxides, half of them on TiO₂. r²SCAN missed 14 measured shifts between two lines of one element in one sample by 0.30 eV on average, or 11% of their mean size (HSE06 by 0.31 eV and PBEsol by 0.29 eV), and by 1.1 at most, and had the right sign in 14 of the 14 of 0.2 eV or more. It missed 4 distances between lines of unlike elements by 0.34 eV on average, or 0.16% (HSE06 by 0.26 eV and PBEsol by 0.53 eV), and by 0.5 at most. That met our own marks. It had no case like this one, with such a species on this sort of substrate, so these values' errors may be larger. A transition metal's own line in a compound is less sure: r²SCAN missed 6 measured shifts of Ti, Cr, Fe and Co between gases by 0.45 eV on average, or 18% (HSE06 by 0.30 eV). The scale of Zr is set in a metallic crystal, and carries over to other materials less well. On such scales r²SCAN's binding energies of gases were off from measurements by -0.1 to +0.1 eV for Sn, -1.2 to -0.3 eV for Ti, -1.1 to -0.3 eV for Cr, +0.3 to +0.4 eV for Fe and +0.2 to +0.9 eV for Co (at most 0.3%), and no other element was tested. A distance between such a line and another element's has that error too, and shifts between like compounds should be surer. On the molecules by which we chose the PAW files, r²SCAN's shifts differed on average from those of all-electron PySCF, whose whole core relaxes, by 0.05 eV for C (1%; 10 molecules; 0.03 eV in the final-state part alone), 0.03 eV for O (2%; 8 molecules; 0.05 eV in the final-state part alone) and 0.05 eV for Zr (2%; 4 molecules; 0.05 eV in the final-state part alone). In tests on a few insulators and semiconductors, a line moved by 0.03 eV on average and 0.16 at most with the holes twice as far apart, at the same coverage (21 holes, in PBEsol); by 0.03 eV on average and 0.10 at most with a thicker slab (9 holes, in PBEsol); by 0.01 eV on average and 0.08 at most with a finer k-mesh (15 holes, in PBEsol); by 0.03 eV on average and 0.13 at most with a cutoff of 600 eV and exact projectors (9 holes, in r²SCAN). Between our thin slabs of one compound, the distance of the substrate's own lines from each other varies by up to about 0.4 eV (0.7 in SrTiO₃). No shift of a surface species from a free molecule was checked against measurements, and such a one also has the error of the face's vacuum level. The lines are for this coverage, and include the field of the species in the other cells. In three PBEsol tests outside metals, a quarter of the coverage moved a line by 0.14 to 0.37 eV, or 14 to 27% of the species' change to the vacuum level. A line also depends on its structure: bonds 0.02 Å shorter moved one molecule's Hf 4f by 0.22 eV.", "substrate": {"about": "Its own lines are of a hole on one atom near the clean slab's middle, which is only 5 Å under its outermost atoms, moved by their initial-state shifts to the mean of that element's atoms there.", "binding_energy_eV": {"Zr 3d5/2": {"r²SCAN": 186.1, "HSE06": 186.12, "PBEsol": 185.78}, "O 1s": {"r²SCAN": 534.66, "HSE06": 534.63, "PBEsol": 534.83}}, "standard_deviation_of_those_atoms'_levels_in_r²SCAN_eV": {"Zr": 0.05, "O": 0.22}, "electronic_permittivity_in_the_slab's_middle_in_r²SCAN": 4.9, "change_of_the_vacuum_level_from_the_clean_face's_in_r²SCAN_eV": -0.08}, "lines": [{"line": "C 1s", "atom": "C1", "which_is": "C in CO, bonded to O, and to Zr of the surface", "atoms_like_it_with_itself": 1, "bond_lengths_ang": {"O": [1.12], "surface Zr": [2.6]}, "height_over_the_clean_face's_outermost_heavy_atom_ang": 0.9, "doubt": "Its energy was slow to settle, probably as electrons drifted into a level that the hole pulls down. So every functional's value may include some or all of that transfer, and a measured line may be split, or lie higher. ", "binding_energy_eV": {"r²SCAN": 293.19, "HSE06": 294.01, "PBEsol": 293.05}, "shifts": [{"from": "free CO's C bonded to O", "eV": {"r²SCAN": -3.15, "HSE06": -2.5, "PBEsol": -3.34}, "initial-state_part_in_r²SCAN_eV": 0.63, "final-state_part_in_r²SCAN_eV": -3.78}], "in_r²SCAN": {"bader_charge_without_and_with_the_hole_e": [1.12, 0.72], "species'_gain_of_bader_electrons_with_the_hole": 0.69, "correction_for_the_hole's_images_already_included_eV": 2.28}}, {"line": "O 1s", "atom": "O2", "which_is": "O in CO, bonded to C", "atoms_like_it_with_itself": 1, "bond_lengths_ang": {"C": [1.12]}, "height_over_the_clean_face's_outermost_heavy_atom_ang": 1.9, "doubt": "Its energy was slow to settle, probably as electrons drifted into a level that the hole pulls down. So every functional's value may include some or all of that transfer, and a measured line may be split, or lie higher. ", "binding_energy_eV": {"r²SCAN": 540.25, "HSE06": 540.6, "PBEsol": 540.1}, "shifts": [{"from": "the substrate's own line", "eV": {"r²SCAN": 5.59, "HSE06": 5.96, "PBEsol": 5.27}, "initial-state_part_in_r²SCAN_eV": 4.04, "final-state_part_in_r²SCAN_eV": 1.55}, {"from": "free CO's O bonded to C", "eV": {"r²SCAN": -2.4, "HSE06": -2.01, "PBEsol": -2.64}, "initial-state_part_in_r²SCAN_eV": 0.45, "final-state_part_in_r²SCAN_eV": -2.85}], "in_r²SCAN": {"bader_charge_without_and_with_the_hole_e": [-1.13, -0.65], "species'_gain_of_bader_electrons_with_the_hole": 0.51, "correction_for_the_hole's_images_already_included_eV": 2.47}}, {"line": "Zr 3d5/2", "atom": "Zr3", "which_is": "surface Zr bonded to 6 O, and to C of the species", "atoms_like_it_with_itself": 1, "bond_lengths_ang": {"O": [2.01, 2.05, 2.09, 2.1, 2.23, 2.32], "species C": [2.6]}, "height_over_the_clean_face's_outermost_heavy_atom_ang": -1.6, "binding_energy_eV": {"r²SCAN": 185.88, "HSE06": 185.89, "PBEsol": 185.58}, "shifts": [{"from": "the substrate's own line", "eV": {"r²SCAN": -0.22, "HSE06": -0.23, "PBEsol": -0.2}, "initial-state_part_in_r²SCAN_eV": -0.34, "final-state_part_in_r²SCAN_eV": 0.12}], "in_r²SCAN": {"bader_charge_without_and_with_the_hole_e": [2.62, 2.68], "correction_for_the_hole's_images_already_included_eV": 2.17}}], "agreement_of_the_functionals": {"shifts_whose_sign_they_agree_on": 4, "shifts_whose_sign_they_disagree_on": 0, "their_mean_span": "0.55 eV, or 19% of the shifts' mean size"}, "clean_face's_top_atoms'_binding_energies_in_r²SCAN_eV": ["O bonded to H and 2 Zr, 0.0 Å deep: 535.68", "O bonded to H and 2 Zr, 0.3 Å deep: 536.22", "Zr bonded to 7 O, 1.2 Å deep: 186.55", "O bonded to 3 Zr, 1.2 Å deep: 534.07", "Zr bonded to 6 O, 1.7 Å deep: 185.88", "O bonded to 4 Zr, 2.6 Å deep: 534.58", "Zr bonded to 7 O, 2.0 Å deep: 186.24", "O bonded to 3 Zr, 1.8 Å deep: 534.34", "O bonded to 3 Zr, 2.8 Å deep: 534.17"], "structure": {"about": "In Å, with z along the outward normal. The atoms with lines are numbered, and the rest of the species and the slab's nearest atoms follow.", "cell_ang": [[11.97, 0.0, 0.0], [-4.981, 11.115, 0.0], [0.0, 0.0, 22.0]], "atoms": ["C1 0.00 0.00 0.00", "O2 0.34 0.28 1.04", "Zr3 -0.58 -0.42 -2.50", "O -0.64 -0.81 -4.47", "O -0.99 1.57 -2.18", "O 1.41 0.20 -2.67", "O -1.86 -1.93 -1.80", "O 0.67 -2.21 -2.07", "O -2.74 0.07 -3.21", "H 3.03 0.23 -0.50", "O 1.51 2.57 -1.15", "Zr 2.58 -1.60 -2.60", "Zr -2.40 0.18 -5.32", "Zr -3.66 -1.90 -2.90", "Zr -0.88 -3.85 -2.14", "Zr -3.07 2.12 -2.60"]}, "run_times": ["the ground state of a slab in VASP, in PBEsol and then r²SCAN and then HSE06, with its answer to a field (128 atoms): 2,224 s on 16 vCPUs (AMD EPYC).", "a core hole of a slab in VASP, in PBEsol and then r²SCAN and then HSE06, 3 runs (128 atoms): 2,113 to 2,712 s each on 16 vCPUs (AMD EPYC, Intel Xeon)."]}